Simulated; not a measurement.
{"formula": "La6NiAg2", "space_group": "P2_1/c", "property": "magnetic ground state among collinear orders", "method": {"name": "r²SCAN", "program": "dft", "known_error": "On metals with no moment on V to Ni or in an f shell in our tests, it told rightly whether a magnet has a net moment or is an antiferromagnet in 4 of 7, gave moments to 7 of 18 that have no magnetic order, and made weak magnets' moments several times too large. Its competing phases and elements may have used any of our builds. Put on one zero, their energies agreed within 0.13 meV per atom in nine of ten, but about one magnetic run in fifty ended in another state."}, "notes": ["The moments are spins alone, and a site's is that within a sphere whose radius is about 0.4 of its atom's shortest bond.", "A label such as La1 counts that element's sites, in the structure's order."], "caution": "Some of these results are doubtful; see the notes after them.", "values": {"magnetic_order": "ferromagnetic", "kind_of_order_is_decided_in_this_method": false, "net_moment_μB_per_formula_unit": 1.28, "magnetisation_T": 0.052, "site_moments_μB": {"La1": 0.05, "La2": 0.09, "La3": 0.04, "Ni": 0.04}, "spin_polarisation_at_fermi_level_percent": -5, "list_of_orders": [{"order": "parallel spins", "energy_meV_per_magnetic_atom": 0}, {"order": "no moments", "energy_meV_per_magnetic_atom": 5.6}]}, "structure": {"cell": {"a": 6.921, "b": 7.677, "c": 12.415, "beta": 119.63}, "sites": [["La", "4e", 0.1213, 0.0221, 0.2549], ["La", "4e", 0.2249, 0.6744, 0.0521], ["La", "4e", 0.3686, 0.1894, 0.055], ["Ni", "2a", 0, 0, 0], ["Ag", "4e", 0.3288, 0.1054, 0.7656]], "relaxed_in": "r²SCAN", "starting_structure": "a calculated one from the Alexandria database"}, "ground_state": {"method": "r²SCAN", "program": "dft", "energy_above_hull_meV_per_atom": 56}, "notes_on_the_results": {"notes": ["By their coarse meshes of k-points, the list's energies can be several meV off.", "The polarisation is averaged over about 0.1 eV, and is negative since it favours the minority spin.", "The magnetic order is undecided, since the lowest states are too close to rank with confidence. One of them has no moments, and the values are for another. DFT often gives a metal weak moments that the real one lacks, so this one's may not be real.", "No state is clearly lower than this one, of those found from 11 collinear starts. The list's distances and energies, per magnetic atom, are from rougher runs with fewer k-points, on the structure relaxed from parallel spins. With the two compared states relaxed and with the full k-points, the best other state lies 3.7 meV per magnetic atom higher. Most of the moment lies outside the spheres of the atoms that count as magnetic, so these energies aren't couplings between those atoms' spins. One rougher run, whose opposed spins are slight within the atomic spheres, ended 1.3 meV per magnetic atom below parallel spins, and isn't counted among the other states. The atoms that count as magnetic here are 2/3 of the La."]}}